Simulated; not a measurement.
{"formula": "(VO)2F4·3H2O", "space_group": "C2/c", "property": "electronic permittivity and Born charges", "method": {"name": "HSE06 perturbation theory, with the ions held, on the structure from r²SCAN+U+rVV10 (U = 1 eV on V), in its magnetic order", "program": "dft", "known_error": "In our tests of HSE06 on 15 magnetic insulators, beside four in which it gave no value or didn't finish, the electronic permittivity was typically 6% from the measured one, and no crystal's mean error was much over 10%, except in two compounds of Eu, whose values were 20 and 51% too high, but no tested crystal was molecular or hydrogen-bonded or was made of layers or chains."}, "notes": ["The indices and the reflectance, at normal incidence, hold well below the gap and above the vibrations, and the polarisability is by Clausius and Mossotti's relation. A single permittivity is a mean over directions, and the single index and the reflectance follow from the mean electronic permittivity. The principal indices are listed lowest first, and the birefringence is their spread.", "Tensors have x along a and y in the plane of a and b, and a Born tensor is that of the atom at its site's listed position, with a row for each direction of the field. An element's sites are numbered in the structure's order.", "The structure's stability wasn't tested in HSE06.", "The remaining notes are on the crystal's structure and ground state.", "r²SCAN+U+rVV10 can choose the wrong magnetic order, or give one to a crystal that really has none.", "A U can give moments to a compound with one d electron that really has none, as it does the metal SrVO₃, and VO₂, whose ions really pair."], "structure": {"cell": {"a": 14.178, "b": 4.8, "c": 9.439, "beta": 103.13}, "sites": [["V", "8f", 0.1822, 0.1976, 0.1195], ["O", "4e", 0, 0.795, 0.25], ["O", "8f", 0.0956, 0.3474, 0.1704], ["O", "8f", 0.1031, 0.0642, 0.4743], ["H", "8f", 0.0433, 0.3326, 0.7141], ["H", "8f", 0.0633, -0.0187, 0.383], ["H", "8f", 0.1332, 0.2382, 0.4536], ["F", "8f", 0.1983, 0.4562, 0.9672], ["F", "8f", 0.2085, 0.1252, 0.7446]], "relaxed_in": "r²SCAN+U+rVV10 (U = 1 eV on V)", "starting_structure": "a measured one from the Crystallography Open Database"}, "values": {"electronic_permittivity": 2.5, "refractive_index": 1.58, "principal_refractive_indices": [1.549, 1.579, 1.612], "birefringence": 0.063, "reflectance_below_the_gap": 0.051, "electronic_polarisability_Å3_per_formula_unit": 12.4, "electronic_permittivity_tensor": [[2.55, 0, -0.08], [0, 2.49, 0], [-0.08, 0, 2.45]], "born_charges_e": [{"site": "V", "mean": 3.38, "tensor": [[3.36, -0.25, -0.21], [0.04, 3.31, 0.14], [-0.29, 0.12, 3.46]]}, {"site": "O1", "mean": -1.22, "tensor": [[-1.3, 0, -0.12], [0, -1.1, 0], [-0.15, 0, -1.27]]}, {"site": "O2", "mean": -1.25, "tensor": [[-1.73, 0.75, 0.42], [0.52, -1.17, -0.21], [0.46, -0.32, -0.86]]}, {"site": "O3", "mean": -1.16, "tensor": [[-0.9, -0.07, -0.32], [-0.06, -1.24, 0.08], [-0.34, 0.1, -1.32]]}, {"site": "H1", "mean": 0.65, "tensor": [[0.78, 0.43, -0.17], [0.26, 0.75, -0.13], [-0.14, -0.18, 0.41]]}, {"site": "H2", "mean": 0.74, "tensor": [[0.68, 0.25, 0.38], [0.19, 0.49, 0.43], [0.37, 0.55, 1.06]]}, {"site": "H3", "mean": 0.62, "tensor": [[0.49, 0.24, -0.05], [0.37, 1.02, 0.07], [-0.08, -0.01, 0.34]]}, {"site": "F1", "mean": -1.22, "tensor": [[-1.21, 0.04, 0.47], [0.22, -1.25, 0.26], [0.5, 0.31, -1.21]]}, {"site": "F2", "mean": -1.14, "tensor": [[-0.82, -0.43, -0.46], [-0.33, -1.36, -0.77], [-0.4, -0.68, -1.25]]}]}, "ground_state": {"method": "r²SCAN+U+rVV10", "program": "dft", "energy_above_hull_meV_per_atom": 0, "magnetic_order": "antiferromagnetic"}, "notes_on_the_results": {"notes": ["Light that passes straight through the layers has indices of 1.577 and 1.579, which differ by 0.002.", "The remaining notes are on the crystal's structure and ground state.", "Its volume ends 6% smaller than in the measured structure from which it began. The calculation leaves out thermal and zero-point expansion."]}, "run_times": {"this_property": ["HSE06 single point (34 atoms, 16 k-points, spin-polarised): 2.8 min on 16 vCPUs (AMD EPYC).", "HSE06 DFPT permittivity and Born charges with their ground state (34 atoms, 16 k-points, further k-points of its own for the field's response, spin-polarised): 7.8 min on 32 vCPUs (Intel Xeon).", "Together these used 4.9 vCPU-hours."]}}